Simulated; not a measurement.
{"property": "binding energies and charge levels of a defect pair", "host": "rock-salt MgO", "formula": "MgO", "space_group": "Fm-3m", "defect": "Ti on a site of Mg next to a vacancy of Mg", "symbol": "Ti_Mg–v_Mg", "method": "The defects' values and the gaps are calculated by DFT, and not measured. The main ones are the hybrid HSE06's, with PBE0's and r²SCAN's beside them where those were obtained. The program is the DFT code (and for some runs version 0.2.0), a plane-wave PAW code, at 420 eV, with one mean-value k-point in each supercell. In every functional the cell is held at r²SCAN's lattice, and the host's sites and the distances between them are r²SCAN's. At each charge r²SCAN relaxed many starts in the small cell (sites, bonds made or broken, spins and random moves), and the best of those in the main cell. HSE06 then relaxed the best few at the charges that might be stable, with further starts where a carrier might settle on one atom. PBE0, whose gap is wider, relaxed HSE06's lowest states again. Charged cells have Kumagai and Oba's correction (Phys. Rev. B 89, 195205), by our own code, with the static permittivity. Band edges are the perfect crystal's in the same functional, a hybrid's from a coarse mesh plus r²SCAN's change to a fine one, and they aren't shifted to the measured gap. As a check of the size, r²SCAN's lowest structures were relaxed again in the large cell. There is no spin–orbit coupling, dispersion term or vibrational energy. Each run's spin is collinear and fixed. Open shells with no net spin were tried only on dangling bonds in a covalent crystal, or where some moments had turned over by themselves. Holes on separate anions were mostly tried only with parallel spins, so their net spin is undecided.", "known_error": "Against 60 measured levels of pairs, most of them in Si and none a deep one in an oxide, this method's HSE06 missed by 0.09 eV on average and by at most 0.42, so close levels or spins may be in the wrong order, and 14 of the 60 came out metastable or at or beyond a band's edge. Against 18 measured binding energies HSE06 missed by 0.21 eV on average and by at most 0.74, nearly always binding too strongly. Other functionals' values weren't checked against measurements. Levels in wide-gap oxides and nitrides are probably less sure, since they move with the share of exact exchange. The large cell moved about 95% of r²SCAN's levels and bindings by 0.09 eV or less, though it tends to move a layered host's further. Searching 61 defects again, with three times the random moves, found a lower state in HSE06 for 5 of them, by 0.2 to 0.5 eV, and at 7 of 183 stable charges.", "definitions": "The two parts are nearest neighbours of their kinds of site, and an interstitial lies beside its partner or on an atom beside it. A binding energy is the separate parts' energy less the pair's, so it's positive where they attract. At a fixed charge the parts share it in the cheapest way that their counted states allow, which may leave a hole (h⁺) or an electron (e⁻) to the crystal. At a given Fermi level each has its own stable charge, and electrons come and go at that level. A neutral defect is the lowest of its neutral state and its charged ones with their carriers given to the crystal, at the band's edge or self-trapped. Each charge has the lowest sites, shape and spin that were found for it, so a level may join states on unlike sites. Levels are thermodynamic. Stable charges, structures and unlabelled values are HSE06's. A level at or just beyond an edge is of a localised state, and may lie inside the real gap, above all where HSE06's is too narrow. Another functional's values are for the same charges, from its own valence band, and may lie outside its own gap. They're left out where no such state was obtained in it, or its lowest isn't counted. A state isn't counted if a carrier has over 30% of its weight spread on the far half of the atoms, so shallow, hydrogen-like levels are missing, and such a donor or acceptor shows as charged across the gap. Nor is one in which the host breaks down at an extreme charge, by joining its anions with more holes than the parts bring or by further atoms leaving their sites, though most that have a milder charge's shape do count, as do most pairs with v_O at +2. Such states weren't searched in full. A state's energy is its cell's less the perfect cell's, with its electrons exchanged at the valence band's top and no reservoir for its atoms. Its nearest atoms are in Å from its middle. An atom's moment is the spin in its share of the cell, which can be a neighbour's dangling bond's. A small v is a vacancy.", "notes_with_values_in_HSE06_unless_they_name_another_method": ["Some of these results are doubtful; see the notes after them."], "band_gap_eV": {"HSE06": 6.54, "PBE0": 7.28, "r2SCAN": 5.68}, "binding_energies": {"at_fixed_charge": [{"reaction": "Ti_Mg(+2) + v_Mg(0) → Ti_Mg–v_Mg(+2)", "binding_eV": {"HSE06": 0.64, "PBE0": 0.64, "r2SCAN": 0.66, "r2SCAN_in_the_large_cell": 0.73}}, {"reaction": "Ti_Mg(+2) + v_Mg(-1) → Ti_Mg–v_Mg(+1)", "binding_eV": {"HSE06": 1.33, "PBE0": 1.33, "r2SCAN": 1.32, "r2SCAN_in_the_large_cell": 1.3}}, {"reaction": "Ti_Mg(+2) + v_Mg(-2) → Ti_Mg–v_Mg(0)", "binding_eV": {"HSE06": 1.96, "PBE0": 1.97, "r2SCAN": 2.01, "r2SCAN_in_the_large_cell": 1.95}}, {"reaction": "Ti_Mg(+1) + v_Mg(-2) → Ti_Mg–v_Mg(-1)", "binding_eV": {"HSE06": 1.06, "PBE0": 1.06, "r2SCAN": 1.1, "r2SCAN_in_the_large_cell": 1.07}}, {"reaction": "Ti_Mg(0) + v_Mg(-2) → Ti_Mg–v_Mg(-2)", "binding_eV": {"HSE06": 0.17, "PBE0": 0.17, "r2SCAN": 0.18, "r2SCAN_in_the_large_cell": 0.17}}], "by_fermi_level_in_HSE06": [{"fermi_level": "the valence band's top", "reaction": "Ti_Mg(+2) + v_Mg(+2) + 2 e⁻ → Ti_Mg–v_Mg(+2)", "binding_eV": {"HSE06": 0.27}}, {"fermi_level": "mid-gap", "reaction": "Ti_Mg(+1) + v_Mg(-2) → Ti_Mg–v_Mg(0) + e⁻", "binding_eV": {"HSE06": 1.77}}, {"fermi_level": "the conduction band's bottom", "reaction": "Ti_Mg(0) + v_Mg(-2) → Ti_Mg–v_Mg(-2)", "binding_eV": {"HSE06": 0.17}}], "between_neutral_defects_in_HSE06": {"binding_eV": {"HSE06": 8.18}, "with_their_carriers_in_the_crystal": []}, "further_apart_in_r2SCAN": {"charge": 0, "about": "Some pairings beyond nearest neighbours, on the nearest pair's kinds of site, each relaxed once at its spin, with no search. A negative energy means that it's bound more strongly.", "pairings": [{"sites_apart_Å": 4.21, "energy_above_the_nearest_pair_eV": {"r2SCAN": 0.21}}]}}, "stable_charges_in_HSE06": [2, 1, 0, -1, -2], "charge_transition_levels": [{"transition": "(+2/+1)", "above_valence_band_eV": {"HSE06": 0.06, "PBE0": 0.43, "r2SCAN": -0.37, "r2SCAN_in_the_large_cell": -0.3}, "below_conduction_band_in_HSE06_eV": 6.48}, {"transition": "(+1/0)", "above_valence_band_eV": {"HSE06": 0.43, "PBE0": 0.8, "r2SCAN": -0.02, "r2SCAN_in_the_large_cell": 0.0}, "below_conduction_band_in_HSE06_eV": 6.11}, {"transition": "(0/-1)", "above_valence_band_eV": {"HSE06": 3.98, "PBE0": 4.35, "r2SCAN": 3.51, "r2SCAN_in_the_large_cell": 3.49}, "below_conduction_band_in_HSE06_eV": 2.56}, {"transition": "(-1/-2)", "above_valence_band_eV": {"HSE06": 5.85, "PBE0": 6.23, "r2SCAN": 5.15, "r2SCAN_in_the_large_cell": 5.12}, "below_conduction_band_in_HSE06_eV": 0.7}], "parts_alone": {"Ti_Mg": {"stable_charges_in_HSE06": [2, 1, 0], "charge_transition_levels": [{"transition": "(+2/+1)", "above_valence_band_eV": {"HSE06": 3.08, "PBE0": 3.45, "r2SCAN": 2.6, "r2SCAN_in_the_large_cell": 2.61}, "below_conduction_band_in_HSE06_eV": 3.46}, {"transition": "(+1/0)", "above_valence_band_eV": {"HSE06": 4.95, "PBE0": 5.34, "r2SCAN": 4.23, "r2SCAN_in_the_large_cell": 4.23}, "below_conduction_band_in_HSE06_eV": 1.59}]}, "v_Mg": {"stable_charges_in_HSE06": [2, 1, 0, -1, -2], "charge_transition_levels": [{"transition": "(+2/+1)", "above_valence_band_eV": {"HSE06": 0.03, "PBE0": 0.4, "r2SCAN": -0.37, "r2SCAN_in_the_large_cell": -0.3}, "below_conduction_band_in_HSE06_eV": 6.51}, {"transition": "(+1/0)", "above_valence_band_eV": {"HSE06": 0.34, "PBE0": 0.7, "r2SCAN": -0.09, "r2SCAN_in_the_large_cell": -0.07}, "below_conduction_band_in_HSE06_eV": 6.2}, {"transition": "(0/-1)", "above_valence_band_eV": {"HSE06": 0.75, "PBE0": 1.13, "r2SCAN": 0.28, "r2SCAN_in_the_large_cell": 0.27}, "below_conduction_band_in_HSE06_eV": 5.79}, {"transition": "(-1/-2)", "above_valence_band_eV": {"HSE06": 1.06, "PBE0": 1.43, "r2SCAN": 0.66, "r2SCAN_in_the_large_cell": 0.65}, "below_conduction_band_in_HSE06_eV": 5.48}]}}, "states": [{"method": "HSE06", "charge": 3, "stable_for_fermi_levels_eV": null, "net_spin_μB": 3, "structure": "One Ti lies on a 6-fold site of Mg, with 6 O at 1.89 to 2.08 Å. A 6-fold site of Mg is empty, 2.87 Å from the Ti. Its largest moments, in μB, are 0.74 on O, 0.74 on O, 0.58 on O and 0.56 on O.", "energy_eV": {"HSE06": 1351.872}, "of_which_Kumagai_Oba_correction_eV": 1.316}, {"method": "HSE06", "charge": 2, "stable_for_fermi_levels_eV": [0.0, 0.06], "net_spin_μB": 2, "structure": "One Ti lies on a 6-fold site of Mg, with 6 O at 1.88 to 2.10 Å. A 6-fold site of Mg is empty, 2.85 Å from the Ti. Its largest moments, in μB, are 0.76 on O, 0.76 on O, 0.12 on O and 0.12 on O.", "energy_eV": {"HSE06": 1351.568}, "of_which_Kumagai_Oba_correction_eV": 0.548, "nearest_atoms": ["Ti 0.00 1.01 -1.01", "O 0.00 1.20 0.87", "O 0.00 -0.87 -1.20", "O -1.98 1.08 -1.08", "O 1.98 1.08 -1.08", "O 0.00 -3.10 1.01", "O 0.00 -1.01 3.10", "O 0.00 3.10 -1.11", "O 0.00 1.11 -3.11", "O 2.20 -1.01 1.01", "O -2.20 -1.01 1.01"], "next_state_found": {"method": "HSE06", "higher_by_eV": {"HSE06": 0.05}, "net_spin_μB": 2, "structure": "One Ti lies on a 6-fold site of Mg, with 6 O at 1.88 to 2.10 Å. A 6-fold site of Mg is empty, 2.86 Å from the Ti. Its largest moments, in μB, are 0.75 on O, 0.73 on O and 0.23 on O."}}, {"method": "HSE06", "charge": 1, "stable_for_fermi_levels_eV": [0.06, 0.43], "net_spin_μB": 1, "structure": "One Ti lies on a 6-fold site of Mg, with 6 O at 1.87 to 2.11 Å. A 6-fold site of Mg is empty, 2.85 Å from the Ti. Its largest moments, in μB, are 0.78 on O.", "energy_eV": {"HSE06": 1351.633}, "of_which_Kumagai_Oba_correction_eV": 0.115, "nearest_atoms": ["Ti 0.00 -1.01 1.01", "O 0.00 -1.19 -0.85", "O 0.00 0.87 1.20", "O -1.99 -1.09 1.09", "O 1.99 -1.09 1.09", "O 0.00 3.10 -1.00", "O 0.00 -3.10 1.11", "O 0.00 -1.11 3.12", "O 0.00 1.02 -3.23", "O 2.23 1.01 -0.99", "O -2.23 1.01 -0.99", "Mg -2.04 1.01 -3.05", "Mg 2.05 1.01 -3.05", "Mg 0.00 -1.03 -3.11"], "next_state_found": {"method": "HSE06", "higher_by_eV": {"HSE06": 0.06}, "net_spin_μB": 1, "structure": "One Ti lies on a 6-fold site of Mg, with 6 O at 1.88 to 2.10 Å. A 6-fold site of Mg is empty, 2.86 Å from the Ti. Its largest moments, in μB, are 0.78 on O."}}, {"method": "HSE06", "charge": 0, "stable_for_fermi_levels_eV": [0.43, 3.98], "net_spin_μB": 0, "structure": "One Ti lies on a 6-fold site of Mg, with 6 O at 1.87 to 2.11 Å. A 6-fold site of Mg is empty, 2.85 Å from the Ti.", "energy_eV": {"HSE06": 1352.06}, "of_which_Kumagai_Oba_correction_eV": 0, "nearest_atoms": ["Ti 0.00 -1.01 1.01", "O 0.00 -1.20 -0.85", "O 0.00 0.85 1.20", "O -1.99 -1.09 1.09", "O 1.99 -1.09 1.09", "O 0.00 -1.11 3.11", "O 0.00 -3.12 1.11", "O 0.00 0.99 -3.24", "O 0.00 3.24 -0.99", "O 2.24 0.99 -0.99", "O -2.24 0.99 -0.99", "Mg 0.00 3.04 -3.04", "Mg -2.04 1.01 -3.04", "Mg 2.04 1.01 -3.04", "Mg -2.04 3.05 -1.01", "Mg 2.04 3.05 -1.01", "Mg 0.00 -1.03 -3.11", "Mg 0.00 3.11 1.03"]}, {"method": "HSE06", "charge": -1, "stable_for_fermi_levels_eV": [3.98, 5.85], "net_spin_μB": 1, "structure": "One Ti lies on a 6-fold site of Mg, with 6 O at 1.95 to 2.17 Å. A 6-fold site of Mg is empty, 2.86 Å from the Ti. Its largest moments, in μB, are 0.88 on Ti.", "energy_eV": {"HSE06": 1356.038}, "of_which_Kumagai_Oba_correction_eV": 0.219, "nearest_atoms": ["Ti 0.00 1.01 -1.01", "O 0.00 -0.93 -1.23", "O 0.00 1.24 0.97", "O 2.10 1.09 -1.08", "O -2.10 1.09 -1.08", "O 0.00 3.15 -1.10", "O 0.00 1.10 -3.18", "O 0.00 -3.24 1.01", "O 0.00 -1.00 3.25", "O -2.24 -1.00 1.01", "O 2.24 -1.00 1.01", "Mg 0.00 -3.04 3.05", "Mg 2.03 -1.01 3.05", "Mg 2.04 -3.05 1.02", "Mg -2.04 -1.01 3.05", "Mg -2.04 -3.05 1.02", "Mg 0.00 1.03 3.07", "Mg 0.00 -3.07 -1.02", "Mg 2.08 1.03 1.03", "Mg -2.08 1.03 1.03", "Mg -2.10 -1.03 -1.02", "Mg 2.10 -1.03 -1.02"]}, {"method": "HSE06", "charge": -2, "stable_for_fermi_levels_eV": [5.85, 6.54], "net_spin_μB": 2, "structure": "One Ti lies on a 6-fold site of Mg, with 6 O at 2.09 to 2.21 Å. A 6-fold site of Mg is empty, 2.89 Å from the Ti. Its largest moments, in μB, are 1.66 on Ti.", "energy_eV": {"HSE06": 1361.883}, "of_which_Kumagai_Oba_correction_eV": 0.803, "nearest_atoms": ["Ti -1.02 -1.02 0.00", "O 1.06 -1.23 0.00", "O -1.23 1.06 0.00", "O -1.08 -1.08 -2.20", "O -1.08 -1.08 2.20", "O -1.10 -3.23 0.00", "O -3.23 -1.10 0.00", "O 1.02 1.02 2.24", "O 1.02 3.26 0.00", "O 1.02 1.02 -2.24", "O 3.27 1.02 0.00", "Mg 1.02 3.05 -2.03", "Mg 1.02 3.05 2.03", "Mg 3.06 1.02 -2.03", "Mg 3.05 1.02 2.04", "Mg 3.06 3.05 0.00", "Mg -1.02 1.02 2.05", "Mg 1.02 -1.02 -2.05", "Mg 1.02 -1.02 2.05", "Mg -1.02 1.02 -2.05", "Mg -1.02 3.07 0.00", "Mg 3.08 -1.02 0.00"]}], "search": {"charges_tried": [-4, -3, -2, -1, 0, 1, 2, 3], "r2SCAN_relaxations_in_the_small_cell": 323, "r2SCAN_relaxations_in_the_main_cell": 18, "HSE06_relaxations": 14}, "host_crystal": {"lattice": "relaxed in r²SCAN", "primitive_cell_Å": ["2.1022 -2.1022 0.0000", "-2.1022 0.0000 -2.1022", "2.1022 2.1022 0.0000"], "atoms_Å": ["Mg 0.0000 0.0000 0.0000", "O 2.1022 0.0000 0.0000"], "static_permittivity_in_r2SCAN_xx_yy_zz": [9.8, 9.8, 9.8], "supercells": {"small": {"atoms": 78, "nearest_image_Å": 9.9}, "main": {"atoms": 160, "nearest_image_Å": 12.6, "matrix": [[1, 4, 5], [-1, -2, 3], [3, -2, -1]], "k_point": [0.23, -0.23, -0.25]}, "large": {"atoms": 350, "nearest_image_Å": 16}}}, "notes_on_the_results": {"notes_with_values_in_HSE06_unless_they_name_another_method": ["v_Mg(+2) has another spin within 0.1 eV, so its spin is undecided."]}, "run_times": ["search of many r²SCAN relaxations, four at a time, in the small cell, 12 runs (77 to 78 atoms): 569 to 1,629 s each on 16 vCPUs (AMD EPYC).", "r²SCAN relaxation, in the main cell, 20 runs: 43 to 223 s each on 8 vCPUs (AMD EPYC).", "HSE06 band edges, in the primitive cell (2 atoms): 10 s on 32 vCPUs (AMD EPYC).", "r²SCAN band edges, in the primitive cell, 2 runs (2 atoms): 6 to 21 s each on 32 vCPUs (AMD EPYC).", "HSE06 relaxation, in the main cell, 15 runs: 5 to 26 s each on one H100.", "r²SCAN relaxation, in the large cell, 6 runs: 6 to 11 s each on one H100.", "PBE0 relaxation, in the main cell, 6 runs: 5 to 11 s each on one H100.", "PBE0 band edges, in the primitive cell (2 atoms): 7 s on 32 vCPUs (AMD EPYC)."]}